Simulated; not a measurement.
{"formula": "LaIrAs2", "space_group": "Cmcm", "property": "optical response and colour of a metal", "method": {"name": "r²SCAN", "program": "dft", "known_error": "In our tests on 21 metals, its reflectance near 633 nm missed the measured one by 4 percentage points in the median, but by 19 to 28 in copper, TiN and AuAl₂, and in an earlier test by 38 in VN."}, "notes": ["The spectrum is that of independent particles, without local fields or spin–orbit coupling. The free electrons' damping isn't calculated, but taken as 0.1 eV. The transitions between bands are smeared by 0.1 eV, and their lifetimes, which would smooth peaks and dips, are left out.", "A reflectance is a flat surface's at normal incidence, and the colour is that of its mirror reflection in daylight. They and ε are means over polarisations. The film is free-standing and has that mean ε, and the sunlight is AM1.5G. The sphere is far smaller than the wavelength, and a value for a range is a mean over photon energy.", "r²SCAN misplaces the f levels of La, so the transitions from or to them are unreliable.", "The lowest plasmon is taken as the first energy at which ε₁ rises through zero with an ε₂ under 2, or under 5 if that zero is sharp. The strongest peak of energy loss can lie far higher. Over 8 eV ε₁ often grazes zero, so the plasmon can be many eV wide, and another zero could have counted. Its energy hasn't been tested against measurement."], "values": {"unscreened_plasma_energy_of_free_electrons_eV": 4.16, "least_unscreened_plasma_energy_over_polarisations_eV": 2.51, "polarisation_of_plasmon_and_onset": "along c", "lowest_plasmon_eV": 15.37, "interband_onset_eV": null, "reflectance_percent": {"450 nm": 45, "550 nm": 46, "633 nm": 46, "650 nm": 46}, "permittivity_at_633_nm": {"ε1": 4.9, "ε2": 16}, "interband_ε2": {"0.5 eV": 51, "0.75 eV": 28, "1 eV": 18, "1.25 eV": 17, "1.5 eV": 16, "2 eV": 16, "3 eV": 13, "5 eV": 9.1}, "colour_CIELAB": {"L*": 73, "a*": 1, "b*": 1, "C*": 2}, "sunlight_absorbed_by_an_opaque_piece_percent": 48, "daylight_through_a_10_nm_film_percent": 29, "width_of_hyperbolic_range_eV": 0.0, "absorption_of_a_small_sphere_in_water_um2_per_um3": {"400 to 700 nm": 15, "700 to 1350 nm": 7.2}, "mean_interband_ε2_from_800_to_2500_nm": 23}, "structure": {"cell": {"a": 4.421, "b": 16.457, "c": 4.61}, "sites": [["La", "4c", 0, 0.1086, 0.25], ["Ir", "4c", 0, 0.3138, 0.25], ["As", "4c", 0, 0.4632, 0.25], ["As", "4c", 0, 0.7472, 0.25]], "relaxed_in": "r²SCAN", "starting_structure": "a calculated one from the Alexandria database"}, "ground_state": {"method": "r²SCAN", "program": "dft", "energy_above_hull_meV_per_atom": 80, "magnetic_order": "none"}, "notes_on_the_results": {"notes": ["The free electrons' plasma energy is 4.16 eV (4.4 along a, 2.5 along b and 5.2 along c). The plasmon is given for light polarised along c, where the crystal conducts best. That polarisation's ε₁ first rises through zero at 1.80 eV, but with an ε₂ of 18 that is too damped to count as a plasmon. The lowest zero that is sharp, or has little loss, is the plasmon at 15.37 eV.", "For light polarised along c, the ε₂ of the transitions between bands is already over 1 at 0.3 eV, the lowest energy that is looked at, so no onset is given. A clear window, in which it stays under 1 just above the plasmon, is looked for only where the plasmon lies under 5 eV.", "At 633 nm, by axis, ε is 4.7 + 10i along a, 9.9 + 20i along b and 0.04 + 18i along c. Depending on the polarisation, it reflects 36% along a, 49% along b and 52% along c, a contrast of 16 points.", "The absorption of a small sphere of it in water has no strong, clear peak between 0.5 and 5 eV, but rises to 44 μm² per μm³ by 5 eV. The sphere's plasmon needs ε₁ near −3.5 and a small ε₂.", "From 0.74 eV to 1.79 eV, ε₁ is negative for one polarisation and positive for another, and that is the widest of several such stretches. But to count as hyperbolic it has to be larger in size than ε₂ in both, and no such range is 0.05 eV wide. Within that stretch it comes nearest at 1.08 eV, where ε is −6.0 + 13i along a, 11 + 20i along b and −16 + 24i along c."]}, "run_times": {"this_property": ["r²SCAN single point with independent-particle optics (8 atoms, 384 k-points, 192-point k-mesh for the optics, 142 bands, k·p interpolation between the k-points): 59 s on 4 vCPUs (AMD EPYC)."]}}